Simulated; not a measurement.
{"series": "Core levels after a step on several surfaces: first TiCl₄ binds at X–H and loses Cl as HCl; and in this step H₂O replaces the grafted group's Cl with OH, releasing HCl", "what_changes": "the surface", "about": "These values are gathered from the members' own records, and the series may have further members that aren't given here. A pair of members is compared in the methods that have both. The methods disagree on it if two put it in opposite orders, each by more than any stated margin, and it's otherwise too close to tell if one is within that margin. Signs are counted likewise. A percentage is null where the mean size is within the margin. Agreement between methods doesn't show that they're right.", "quantities": [{"quantity": "Ti 2p3/2 binding energy from the clean face's vacuum level, in eV", "methods_and_checks": ["Plane-wave PAW DFT in VASP 6.6.1, as the difference of total energies with and without a core hole, corrected on a surface for the hole's periodic images. Each functional takes the same structure, which r²SCAN+rVV10 in our DFT code relaxed, mostly from a learned potential's proposal. Each element's binding energies are tied to one measured line, so the functionals' agreement on their size shows little, and it's their changes between members that test them. The runs have a frozen core, and on our test molecules r²SCAN's 2p shifts of Al, Si, P and S were on average 6 to 7% larger than all-electron PySCF's, by up to 0.6 eV, and some metals' were off by as large a share or more. A small shift whose initial- and final-state parts nearly cancel can be off by a larger one. A member with unlike atoms of an element gives the sort that its note names. Unless the quantity names an element, that atom can be of another element from one member to the next, as the one that binds comes first. Outside metals each face has its own zero, its vacuum level, so a change of binding energy between faces includes that of their potentials, and spectra wouldn't show it as it stands. Members can differ in their site and coverage, and their own records have the known errors."], "members": [{"member": "amorphous InGaZnO₄ with 6.9 OH per nm²", "note": "2p3/2 of Ti in Cl2HOTi, bonded to O and 2 Cl, and to 2 O of the surface; its own record has a doubt; its sort is unchecked against measurements. Its energy was slow to settle, probably as electrons drifted into a level that the hole pulls down, so every functional's value may include some or all of that transfer. Its values, but for PBEsol's, are from a second start, which stops sooner, with less transfer of electrons, and where a transfer is real the first may be the better.", "HSE06": 462.95, "PBEsol": 462.27}, {"member": "hydroxylated anatase TiO₂(001), with 4.7 terminal OH per nm²", "note": "2p3/2 of Ti in Cl2HOTi, bonded to O and 2 Cl, and to 2 O of the surface; its own record has a doubt; its sort is unchecked against measurements", "r²SCAN": 463.34, "HSE06": 463.48, "PBEsol": 462.91}]}, {"quantity": "O 1s binding energy from the clean face's vacuum level, in eV", "methods_and_checks": ["Plane-wave PAW DFT in VASP 6.6.1, as the difference of total energies with and without a core hole, corrected on a surface for the hole's periodic images. Each functional takes the same structure, which r²SCAN+rVV10 in our DFT code relaxed, mostly from a learned potential's proposal. Each element's binding energies are tied to one measured line, so the functionals' agreement on their size shows little, and it's their changes between members that test them. The runs have a frozen core, and on our test molecules r²SCAN's 2p shifts of Al, Si, P and S were on average 6 to 7% larger than all-electron PySCF's, by up to 0.6 eV, and some metals' were off by as large a share or more. A small shift whose initial- and final-state parts nearly cancel can be off by a larger one. A member with unlike atoms of an element gives the sort that its note names. Unless the quantity names an element, that atom can be of another element from one member to the next, as the one that binds comes first. Outside metals each face has its own zero, its vacuum level, so a change of binding energy between faces includes that of their potentials, and spectra wouldn't show it as it stands. Members can differ in their site and coverage, and their own records have the known errors."], "members": [{"member": "amorphous InGaZnO₄ with 6.9 OH per nm²", "note": "1s of O in Cl2HOTi, bonded to H and Ti, and to Ga of the surface; its sort is unchecked against measurements", "r²SCAN": 537.31, "HSE06": 537.36, "PBEsol": 537.23}, {"member": "hydroxylated anatase TiO₂(001), with 4.7 terminal OH per nm²", "note": "1s of O in Cl2HOTi, bonded to H and Ti, and to Ti of the surface; its own record has a doubt; its sort is unchecked against measurements", "r²SCAN": 537.36, "HSE06": 537.46, "PBEsol": 537.3}], "agreement": {"margin": 0.1, "all methods": {"on_each_member's_sign": {"agree": 2, "disagree": 0}, "on_each_pair's_order": {"agree": 0, "disagree": 0, "too_close_to_tell": 1}}, "HSE06 against r²SCAN": {"on_each_member's_sign": {"agree": 2, "disagree": 0}, "on_each_pair's_order": {"agree": 0, "disagree": 0, "too_close_to_tell": 1}, "mean_difference": 0.075, "mean_absolute_difference_as_percent_of_the_mean_size": 0.0, "mean_absolute_difference_in_changes_between_members_as_percent_of_their_mean_size": null}, "PBEsol against r²SCAN": {"on_each_member's_sign": {"agree": 2, "disagree": 0}, "on_each_pair's_order": {"agree": 0, "disagree": 0, "too_close_to_tell": 1}, "mean_difference": -0.07, "mean_absolute_difference_as_percent_of_the_mean_size": 0.0, "mean_absolute_difference_in_changes_between_members_as_percent_of_their_mean_size": null}}}, {"quantity": "Cl 2p3/2 binding energy from the clean face's vacuum level, in eV", "methods_and_checks": ["Plane-wave PAW DFT in VASP 6.6.1, as the difference of total energies with and without a core hole, corrected on a surface for the hole's periodic images. Each functional takes the same structure, which r²SCAN+rVV10 in our DFT code relaxed, mostly from a learned potential's proposal. Each element's binding energies are tied to one measured line, so the functionals' agreement on their size shows little, and it's their changes between members that test them. The runs have a frozen core, and on our test molecules r²SCAN's 2p shifts of Al, Si, P and S were on average 6 to 7% larger than all-electron PySCF's, by up to 0.6 eV, and some metals' were off by as large a share or more. A small shift whose initial- and final-state parts nearly cancel can be off by a larger one. A member with unlike atoms of an element gives the sort that its note names. Unless the quantity names an element, that atom can be of another element from one member to the next, as the one that binds comes first. Outside metals each face has its own zero, its vacuum level, so a change of binding energy between faces includes that of their potentials, and spectra wouldn't show it as it stands. Members can differ in their site and coverage, and their own records have the known errors."], "members": [{"member": "amorphous InGaZnO₄ with 6.9 OH per nm²", "note": "2p3/2 of Cl in Cl2HOTi, bonded to Ti; its sort is unchecked against measurements", "r²SCAN": 203.45, "HSE06": 203.55, "PBEsol": 203.43}, {"member": "hydroxylated anatase TiO₂(001), with 4.7 terminal OH per nm²", "note": "2p3/2 of Cl in Cl2HOTi, bonded to Ti; its own record has a doubt; its sort is unchecked against measurements", "r²SCAN": 204.31, "HSE06": 204.39, "PBEsol": 204.28}], "agreement": {"margin": 0.1, "all methods": {"on_each_member's_sign": {"agree": 2, "disagree": 0}, "on_each_pair's_order": {"agree": 1, "disagree": 0}}, "HSE06 against r²SCAN": {"on_each_member's_sign": {"agree": 2, "disagree": 0}, "on_each_pair's_order": {"agree": 1, "disagree": 0}, "mean_difference": 0.09, "mean_absolute_difference_as_percent_of_the_mean_size": 0.0, "mean_absolute_difference_in_changes_between_members_as_percent_of_their_mean_size": 2.3}, "PBEsol against r²SCAN": {"on_each_member's_sign": {"agree": 2, "disagree": 0}, "on_each_pair's_order": {"agree": 1, "disagree": 0}, "mean_difference": -0.025, "mean_absolute_difference_as_percent_of_the_mean_size": 0.0, "mean_absolute_difference_in_changes_between_members_as_percent_of_their_mean_size": 1.2}}}, {"quantity": "shift from the substrate's own line, of a surface atom that the species has changed, in eV", "methods_and_checks": ["Plane-wave PAW DFT in VASP 6.6.1, as the difference of total energies with and without a core hole, corrected on a surface for the hole's periodic images. Each functional takes the same structure, which r²SCAN+rVV10 in our DFT code relaxed, mostly from a learned potential's proposal. Each element's binding energies are tied to one measured line, so the functionals' agreement on their size shows little, and it's their changes between members that test them. The runs have a frozen core, and on our test molecules r²SCAN's 2p shifts of Al, Si, P and S were on average 6 to 7% larger than all-electron PySCF's, by up to 0.6 eV, and some metals' were off by as large a share or more. A small shift whose initial- and final-state parts nearly cancel can be off by a larger one. A member with unlike atoms of an element gives the sort that its note names. Unless the quantity names an element, that atom can be of another element from one member to the next, as the one that binds comes first. Outside metals each face has its own zero, its vacuum level, so a change of binding energy between faces includes that of their potentials, and spectra wouldn't show it as it stands. Members can differ in their site and coverage, and their own records have the known errors."], "members": [{"member": "amorphous InGaZnO₄ with 6.9 OH per nm²", "note": "1s of surface O bonded to Ga, and to Ti of the species; its sort is unchecked against measurements", "r²SCAN": 1.19, "HSE06": 1.25, "PBEsol": 1.11}, {"member": "hydroxylated anatase TiO₂(001), with 4.7 terminal OH per nm²", "note": "2p3/2 of surface Ti bonded to 5 O, and to O of the species; its own record has a doubt; its sort is unchecked against measurements", "r²SCAN": 0.12, "HSE06": 0.11, "PBEsol": 0.11}], "agreement": {"margin": 0.1, "all methods": {"on_each_member's_sign": {"agree": 2, "disagree": 0}, "on_each_pair's_order": {"agree": 1, "disagree": 0}}, "HSE06 against r²SCAN": {"on_each_member's_sign": {"agree": 2, "disagree": 0}, "on_each_pair's_order": {"agree": 1, "disagree": 0}, "mean_difference": 0.025, "mean_absolute_difference_as_percent_of_the_mean_size": 5.3, "mean_absolute_difference_in_changes_between_members_as_percent_of_their_mean_size": 6.5}, "PBEsol against r²SCAN": {"on_each_member's_sign": {"agree": 2, "disagree": 0}, "on_each_pair's_order": {"agree": 1, "disagree": 0}, "mean_difference": -0.045, "mean_absolute_difference_as_percent_of_the_mean_size": 6.9, "mean_absolute_difference_in_changes_between_members_as_percent_of_their_mean_size": 6.5}}}]}